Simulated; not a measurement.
{"formula": "BaZn3Sb3", "space_group": "R-3", "property": "orbital make-up of the electronic states", "method": {"name": "r²SCAN+rVV10, with Löwdin's projections of the states", "program": "our DFT code", "known_error": "In our tests on 61 crystals, our DFT code and VASP agreed within 0.05 eV on a centre and 1 point on a share nine times in ten, but another choice of orbitals often changes a share by 10 to 60% of itself, and typically moves a centre by 0.1 eV, or by 0.3 for an early metal's d and 0.7 for a metal's p."}, "notes": ["Our DFT code projects the states on free atoms' orbitals, made orthogonal by Löwdin's method, and our own script averages over energy, so counts and shares are approximate.", "A shell's centre is the mean energy of the middle 80% of its filled states, over all its element's atoms, and its marks are the means around their 10% and 90% points. Its count includes its share of the bonds, so a formally empty shell has one too.", "In our tests against measurement (in arXiv:1505.05245 and arXiv:2007.11150), r²SCAN put the d states of Zn and Cd 1.6 to 3.2 eV too high.", "Energies are from the Fermi level, and states are counted down to −17 eV. A shell may have gaps between its marks, so its centre is a mean and needn't be a level. Weight in a distant band can pull a mark far out, and the centre too.", "Densities of states are of both spins, and are converged to about 5%, except beside narrow peaks and in dips. Those at the Fermi level are averaged over about 0.1 eV, so beside a steep edge they take in its tail.", "The rest of the states lies in shells that aren't named, such as most elements' outer s, or in no orbital, as between the atoms. Most metals' empty p shells aren't projected on, so their neighbours' counts and shares take in part of that weight.", "The empty d shell of Ba is projected on for the shares, and not for the counts.", "The d shell of Ba is wide enough to take in part of the neighbours' states, so its weight at the Fermi level can be too high.", "These states are calculated without spin–orbit coupling, which would split Ba 5p and Sb 5p."], "structure": {"cell": {"a": 7.561, "c": 24.75}, "sites": [["Ba", "6c", 0, 0, 0.1668], ["Zn", "18f", -0.0003, 0.3459, 0.6303], ["Sb", "18f", 0.0001, 0.3193, 0.407]], "relaxed_in": "r²SCAN+rVV10", "starting_structure": "a calculated one from the Alexandria database"}, "values": {"filled_shells": {"Ba 5p": {"electrons_per_atom": 6.0, "centre_eV": -13.61, "lower_mark_eV": -13.8, "upper_mark_eV": -13.1}, "Zn 3d": {"electrons_per_atom": 10.0, "centre_eV": -7.09, "lower_mark_eV": -7.3, "upper_mark_eV": -6.8}, "Sb 5s": {"electrons_per_atom": 1.8, "centre_eV": -8.92, "lower_mark_eV": -10.1, "upper_mark_eV": -4.7}, "Sb 5p": {"electrons_per_atom": 4.5, "centre_eV": -2.05, "lower_mark_eV": -4.9, "upper_mark_eV": -0.4}}, "states_at_the_fermi_level_per_eV_per_atom": 0.33, "mean_states_per_eV_per_atom_in_ranges_from_the_fermi_level": {"−1.5 to 0 eV": 0.63, "−0.3 to 0 eV": 0.41, "0 to 0.3 eV": 0.26, "0 to 1.5 eV": 0.096}, "shares_at_the_fermi_level_percent": {"Sb 5p": 85, "Ba 5d": 6, "Zn 3d": 3, "Sb 5s": 1, "the rest": 6}, "states_at_the_fermi_level_per_eV_per_atom_of_its_element": {"Ba 5d": 0.13, "Zn 3d": 0.019, "Sb 5s": 0.008, "Sb 5p": 0.65}}, "ground_state": {"method": "r²SCAN+rVV10", "program": "our DFT code", "energy_above_hull_meV_per_atom": 108, "magnetic_order": "none"}, "notes_on_the_results": {"notes": ["Within 1.5 eV of the Fermi level the density of states, per eV and atom and averaged over about 0.1 eV, is highest (0.83) at −0.95 eV. It stays above half of that from −2.38 to −0.18 eV, which reaches beyond those 1.5 eV. Unaveraged, it is under 0.002, as in a gap or a very light band, from about +0.92 to +1.32 eV."]}, "run_times": {"this_property": ["Our DFT code, r²SCAN+rVV10 single point with density of states, 2 runs (14 atoms, 6×6×6 k-mesh, 11×11×11 k-mesh for the density of states): 65 s to 2.0 min each on 16 vCPUs (Intel Xeon).", "Of these, the runs added for the analysis of the shells (methods run: r²SCAN+rVV10) used 17 vCPU-minutes.", "Of these, the runs added for the analysis of the Fermi level (methods run: r²SCAN+rVV10) used 32 vCPU-minutes.", "A calculation may also rest on runs that weren't added for it."]}}